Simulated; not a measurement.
{"formula": "Sc3CuGa2", "space_group": "P-3m1", "property": "relaxed structure and formation energy", "method": {"name": "r²SCAN", "program": "dft", "known_error": "On alloys and other crystals with few anions or none in our tests, it missed measured formation enthalpies by 0.05 eV per atom and volumes by 1.5% on average. Its competing phases and elements may have used any of our builds. Put on one zero, their energies agreed within 0.13 meV per atom in nine of ten, but about one magnetic run in fifty ended in another state."}, "notes": ["A learned potential took the relaxation's first steps, and DFT finished it. No distortion of lower symmetry was looked for, except any that an order of spins or orbitals brings, so the crystal may be unstable against one.", "The hull is built from a list of measured and predicted phases of these elements, in the same method. Most of those were relaxed by a learned potential and then loosely by DFT, which in a few left the potential's cell as it was.", "In our tests the cohesive energies of 22 transition metals missed by 0.4 eV per atom on average, and a compound carries its elements' errors in proportion.", "The states at the Fermi level are averaged over about 0.1 eV.", "A label such as Sc1 counts that element's sites, in the structure's order.", "The formation energy is relative to hcp Sc (ferromagnetic in r²SCAN, unlike the real metal; the moments lower that metal by about 40 meV per Sc atom), fcc Cu and α-Ga.", "Our list of phases has no other structure of this formula, so none was compared."], "values": {"formation_energy_eV_per_atom": -0.542, "energy_above_hull_meV_per_atom": 32, "cohesive_energy_eV_per_atom": 4.15, "band_gap_eV": 0.0, "states_at_fermi_level_per_eV_per_atom": 0.56, "unenhanced_sommerfeld_coefficient_mJ_per_K2_per_mol_of_atoms": 1.33, "density_g_per_cm3": 5.15, "volume_Å3_per_atom": 18.15, "magnetic_order": "none", "dimensions_of_bonding": 3, "is_polar": false, "nearest_neighbours_Å": {"Sc–Cu": 2.77, "Sc–Ga": 2.81}, "neighbours": {"Sc1": "3 Cu at 2.83 Å, 5 Ga (1 at 2.83, 3 at 2.85 and 1 at 2.91 Å) and 6 Sc (3 at 3.30 and 3 at 3.32 Å)", "Sc2": "4 Ga (1 at 2.81 and 3 at 2.86 Å), 4 Cu (3 at 2.90 and 1 at 2.93 Å) and 6 Sc (3 at 3.28 and 3 at 3.30 Å)", "Sc3": "1 Cu at 2.77 Å, 7 Ga (3 at 2.87, 3 at 2.89 and 1 at 2.98 Å) and 6 Sc (3 at 3.32 and 3 at 3.33 Å)", "Cu": "8 Sc at 2.77 to 2.93 Å and 6 Ga (3 at 3.21 and 3 at 3.36 Å)", "Ga1": "8 Sc (2 at 2.83 and 6 at 2.86 Å) and 6 Cu at 3.36 Å", "Ga2": "8 Sc (6 at 2.87 and 2 at 2.91 Å) [cube]", "Ga3": "8 Sc at 2.81 to 2.98 Å and 3 Cu at 3.21 Å"}, "shortest_distances_of_other_pairs_Å": {"Ga–Ga": 3.36}, "lowest_mixture_of_other_formulas": [{"formula": "Sc3Ga2", "space_group": "I4/mcm", "share_of_atoms": 0.556, "formation_energy_eV_per_atom": -0.643, "structure_is_from": "the Materials Project"}, {"formula": "ScCuGa", "space_group": "Imm2", "share_of_atoms": 0.333, "formation_energy_eV_per_atom": -0.561, "structure_is_from": "Alexandria"}, {"formula": "ScCu", "space_group": "Pm-3m", "share_of_atoms": 0.111, "formation_energy_eV_per_atom": -0.27, "structure_is_from": "the Materials Project"}], "energy_above_that_mixture_meV_per_atom": 32}, "structure": {"cell": {"a": 4.679, "c": 11.483}, "sites": [["Sc", "2c", 0, 0, 0.2465], ["Sc", "2d", "1/3", "2/3", 0.0811], ["Sc", "2d", "1/3", "2/3", 0.5849], ["Cu", "2d", "1/3", "2/3", 0.8262], ["Ga", "1a", 0, 0, 0], ["Ga", "1b", 0, 0, 0.5], ["Ga", "2d", "1/3", "2/3", 0.3256]], "relaxed_in": "r²SCAN", "before_relaxation": {"source": "a calculated one from the Alexandria database", "space_group": "P-3m1", "cell": {"a": 4.706, "c": 11.55}, "sites": [["Sc", "2c", 0, 0, 0.2471], ["Sc", "2d", "1/3", "2/3", 0.0819], ["Sc", "2d", "1/3", "2/3", 0.5854], ["Cu", "2d", "1/3", "2/3", 0.8282], ["Ga", "1a", 0, 0, 0], ["Ga", "1b", 0, 0, 0.5], ["Ga", "2d", "1/3", "2/3", 0.3268]]}}, "notes_on_the_results": {"notes": ["No lower state came from starting with parallel or opposed spins."]}, "run_times": {"relaxation_and_ground_state": ["The learned potential PET-MAD, first guess at the structure, which DFT may not use (12 atoms): 13 s on 4 vCPUs (Intel Xeon).", "r²SCAN single point, 11 runs (12 atoms): from 5 s (144 k-points, light settings) to 27 s (144 k-points, spin-polarised, light settings) on 4 vCPUs, summing to 2.4 min.", "r²SCAN relaxation (12 atoms, 243 k-points, 6 steps): 19 s on 4 vCPUs (Intel Xeon 6975P-C).", "r²SCAN single point with band energies (12 atoms, 243 k-points, bands at 139 k-points): 18 s on 4 vCPUs (AMD EPYC 9R45).", "Together these used 13 vCPU-minutes."]}}